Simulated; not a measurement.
{"formula": "YbCo3P2", "space_group": "Pmmn", "property": "orbital make-up of the electronic states", "method": {"name": "r²SCAN, with Löwdin's projections of the states", "program": "our DFT code", "known_error": "In our tests on 61 crystals, our DFT code and VASP agreed within 0.05 eV on a centre and 1 point on a share nine times in ten, but another choice of orbitals often changes a share by 10 to 60% of itself, and typically moves a centre by 0.1 eV, or by 0.3 for an early metal's d and 0.7 for a metal's p."}, "notes": ["Our DFT code projects the states on free atoms' orbitals, made orthogonal by Löwdin's method, and our own script averages over energy, so counts and shares are approximate.", "A shell's centre is the mean energy of the middle 80% of its filled states, over all its element's atoms, and its marks are the means around their 10% and 90% points. Its count includes its share of the bonds, so a formally empty shell has one too.", "Energies are from the Fermi level, and states are counted down to −12 eV, or −17 for Yb 5d and P 3p. A shell may have gaps between its marks, so its centre is a mean and needn't be a level. Weight in a distant band can pull a mark far out, and the centre too.", "Densities of states are of both spins, and are converged to about 5%, except beside narrow peaks and in dips. Those at the Fermi level are averaged over about 0.1 eV, so beside a steep edge they take in its tail.", "The rest of the states lies in shells that aren't named, such as most elements' outer s, or in no orbital, as between the atoms. Most metals' empty p shells aren't projected on, so their neighbours' counts and shares take in part of that weight.", "The d shell of Yb is wide enough to take in part of the neighbours' states, so its weight in the filled states and at the Fermi level can be too high.", "These states are calculated without spin–orbit coupling, which would split Yb 4f.", "The remaining notes are on the crystal's structure and ground state.", "r²SCAN binds trivalent Yb too weakly, by about 0.6 eV for each Yb atom beyond its usual error, and divalent YbCl₂ by 0.4, in our tests against measurement. It also puts Yb's filled 4f levels too high, which narrows the gap of a compound of divalent Yb or closes it.", "r²SCAN can give a metal moments that are too large, or that the real one lacks, and can choose the wrong order."], "caution": "The crystal's structure or ground state is in some doubt; see the notes after the results.", "structure": {"origin_choice": 2, "cell": {"a": 3.657, "b": 10.415, "c": 12.027}, "sites": [["Yb", "2a", 0.25, 0.25, 0.0246], ["Yb", "4e", 0.25, 0.07, 0.2942], ["Co", "2a", 0.25, 0.25, 0.489], ["Co", "2b", 0.25, 0.75, 0.3435], ["Co", "2b", 0.25, 0.75, 0.7984], ["Co", "4e", 0.25, 0.1304, 0.7914], ["Co", "4e", 0.25, 0.5469, 0.0687], ["Co", "4e", 0.25, 0.5832, 0.5042], ["P", "2b", 0.25, 0.75, 0.1562], ["P", "2b", 0.25, 0.75, 0.6171], ["P", "4e", 0.25, 0.0947, 0.6076], ["P", "4e", 0.25, 0.5587, 0.8836]], "relaxed_in": "r²SCAN", "starting_structure": "a calculated one from the Materials Project"}, "values": {"filled_shells": {"Yb 5d": {"electrons_per_atom": 2.3, "centre_eV": null, "lower_mark_eV": null, "upper_mark_eV": -0.8}, "Yb 4f": {"electrons_per_atom": 13.6, "centre_eV": -0.46, "lower_mark_eV": -0.8, "upper_mark_eV": -0.2}, "Co 3d": {"electrons_per_atom": 7.9, "centre_eV": -2.14, "lower_mark_eV": -4.7, "upper_mark_eV": -0.7}, "P 3p": {"electrons_per_atom": 3.7, "centre_eV": -5.09, "lower_mark_eV": -6.9, "upper_mark_eV": -2.6}}, "states_at_the_fermi_level_per_eV_per_atom": 0.65, "mean_states_per_eV_per_atom_in_ranges_from_the_fermi_level": {"−1.5 to 0 eV": 2.53, "−0.3 to 0 eV": 1.81, "0 to 0.3 eV": 0.55, "0 to 1.5 eV": 0.58}, "shares_at_the_fermi_level_percent": {"Co 3d": 43, "Yb 4f": 36, "P 3p": 9, "Yb 5d": 7, "the rest": 4}, "states_at_the_fermi_level_per_eV_per_atom_of_its_element": {"Yb 5d": 0.28, "Yb 4f": 1.41, "Co 3d": 0.55, "P 3p": 0.18}}, "ground_state": {"method": "r²SCAN", "program": "our DFT code", "energy_above_hull_meV_per_atom": 0, "magnetic_order": "ferrimagnetic"}, "notes_on_the_results": {"notes": ["Part of Yb 5d lies far down, among the s bands, which pull its lower mark down to −12.1 eV, and can pull its centre too, which comes out at −4.64 eV, so neither is given as a value.", "Within 1.5 eV of the Fermi level the density of states, per eV and atom and averaged over about 0.1 eV, is highest (5.84) at −0.50 eV. It stays above half of that from −0.68 to −0.23 eV. Within 1.5 eV of the Fermi level it is lowest (0.38) at the upper end of that range.", "The remaining notes are on the crystal's structure and ground state.", "Spin–orbit coupling takes the ground state's density of states at the Fermi level from 0.65 to 1.04 per eV per atom. So large a change may come from a sharp peak, and is then unreliable."]}, "run_times": {"this_property": ["Our DFT code, r²SCAN single point with density of states, with its SCF unconverged (36 atoms, 120 k-points, 756-point k-mesh for the density of states, spin-polarised): 4.8 min on 16 vCPUs (AMD EPYC).", "Our DFT code, r²SCAN single point with density of states (36 atoms, 120 k-points, 756-point k-mesh for the density of states, spin-polarised): 55 min on 32 vCPUs (Intel Xeon).", "Together these used 31 vCPU-hours."]}}